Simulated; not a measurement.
{"formula": "AgNbTeO6", "space_group": "P-31c", "property": "Bader charges", "method": {"name": "r²SCAN, with Bader's analysis of the density", "program": "our DFT code", "known_error": "In our tests on over 100 crystals, our DFT code's and VASP's mean charges of an element differed by 0.01 e in the median, and by about 0.3 e at most, in perchlorates, where our DFT code's match a calculation with all the electrons."}, "notes": ["A Bader charge is not an oxidation state: in a salt it's usually smaller, and in an alloy it also counts how the atoms share the space.", "Our own script averages the atoms' charges, and gives any maximum of the density on a bond between two like atoms of a non-metal or metalloid to those atoms.", "The values leave out spin–orbit coupling.", "The remaining notes are on the crystal's structure and ground state.", "r²SCAN puts Cu's and Ag's filled d levels too high, so such a compound's gap is typically 0.8 to 1.5 eV too narrow, and can close."], "structure": {"cell": {"a": 5.298, "c": 10.131}, "sites": [["Ag", "2b", 0, 0, 0], ["Nb", "2c", "1/3", "2/3", 0.25], ["Te", "2d", "2/3", "1/3", 0.25], ["O", "12i", 0.0096, 0.3876, 0.6441]], "relaxed_in": "r²SCAN", "starting_structure": "a calculated one from the Alexandria database"}, "values": {"mean_charges_e": {"Ag": 0.8, "Nb": 2.86, "Te": 3.41, "O": -1.18}, "mean_basin_volumes_Å3": {"Ag": 19.0, "Nb": 9.2, "Te": 8.7, "O": 14.4}}, "ground_state": {"method": "r²SCAN", "program": "our DFT code", "energy_above_hull_meV_per_atom": 37, "magnetic_order": "none"}, "run_times": {"this_property": ["Our DFT code, r²SCAN single point with Bader charges (18 atoms, 196 k-points): 22 s on 4 vCPUs (AMD EPYC)."]}}